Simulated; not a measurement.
{"material": "amorphous Ge₄₄As₈Se₃₁Te₁₇", "nominal_atomic_percent": {"As": 8.0, "Ge": 44.0, "Se": 31.0, "Te": 17.0}, "how_its_cells_were_made": "A learned potential (a NEP) cooled 6 melts of about 100 atoms (starting temperature 1200 K) at 0.7 K/ps, under 0.3 GPa, and another, PET-MAD, annealed them. VASP, in r²SCAN+rVV10 without spin, then relaxed each glass's atoms and volume at 0 K. The melts were cooled under a load, which was chosen to bring six trial glasses near their measured densities. So fast a quench leaves more disorder than a real glass has, and the composition may really crystallise or unmix.", "cell": "Number 1 of 6. One cell's values scatter about the glass's.", "atoms_in_the_cell": {"As": 8, "Ge": 44, "Se": 31, "Te": 17}, "structure": {"method": "A learned potential's quench, last relaxed in r²SCAN+rVV10 by our DFT code.", "cubic_cell_side_angstrom": 14.188, "positions_angstrom": {"As": [[5.94, 13.82, 1.36], [7.27, 3.29, 12.61], [12.51, 10.43, 2.29], [6.67, 2.0, 1.38], [5.55, 9.88, 8.63], [9.23, 1.78, 12.8], [1.4, 4.53, 12.77], [11.51, 3.93, 13.06]], "Ge": [[4.62, 13.86, 3.51], [11.25, 5.21, 5.0], [6.76, 0.11, 6.63], [3.46, 10.52, 11.36], [9.25, 7.95, 2.24], [6.43, 5.68, 1.3], [7.54, 4.98, 3.85], [7.55, 2.22, 7.68], [13.61, 5.68, 5.75], [4.34, 4.24, 7.9], [1.35, 3.96, 2.97], [9.74, 13.95, 2.73], [7.27, 2.5, 3.66], [11.46, 3.11, 3.49], [11.31, 11.78, 6.6], [5.62, 8.08, 0.9], [1.19, 0.85, 12.29], [8.13, 6.7, 10.77], [3.61, 14.07, 0.23], [2.57, 1.72, 1.7], [12.37, 13.79, 5.66], [7.67, 3.86, 10.22], [11.24, 12.14, 9.08], [12.96, 9.27, 0.12], [7.99, 4.44, 6.4], [13.69, 3.78, 14.19], [1.85, 6.55, 9.03], [8.94, 12.15, 12.43], [12.61, 8.83, 4.17], [3.13, 5.73, 2.41], [5.01, 8.06, 7.06], [8.2, 9.77, 8.82], [7.81, 12.95, 4.68], [13.53, 0.87, 8.27], [0.71, 11.21, 8.19], [11.82, 6.31, 12.35], [0.77, 12.58, 12.0], [9.15, 1.7, 1.08], [5.25, 7.83, 4.55], [4.58, 11.54, 7.12], [12.89, 11.16, 12.52], [0.46, 2.92, 11.16], [6.42, 9.93, 12.55], [0.17, 6.64, 12.26]], "Se": [[10.15, 10.32, 2.05], [8.35, 9.14, 11.41], [7.6, 14.18, 12.75], [2.72, 7.33, 7.0], [2.13, 12.41, 9.98], [0.32, 7.45, 4.37], [9.35, 1.53, 4.56], [1.01, 3.95, 5.34], [0.67, 7.84, 0.1], [7.4, 8.59, 4.06], [1.36, 8.11, 10.78], [10.2, 5.0, 7.15], [2.45, 10.83, 6.46], [11.01, 7.95, 13.88], [0.38, 13.48, 6.77], [12.34, 3.3, 10.86], [5.44, 1.53, 4.99], [11.82, 1.64, 6.79], [4.24, 5.0, 0.44], [12.47, 13.95, 10.12], [5.68, 2.58, 9.26], [10.57, 7.57, 4.45], [9.95, 3.92, 1.73], [3.36, 5.03, 10.04], [4.76, 8.21, 12.81], [4.81, 13.72, 7.97], [3.57, 1.01, 12.28], [10.57, 6.43, 10.34], [12.85, 9.97, 6.3], [5.57, 11.84, 11.45], [13.44, 4.88, 2.08]], "Te": [[12.02, 10.0, 10.35], [9.02, 10.89, 5.89], [6.97, 10.32, 0.87], [13.57, 6.15, 8.3], [6.47, 6.06, 8.03], [1.33, 2.46, 8.79], [2.48, 11.58, 13.82], [11.31, 13.1, 13.36], [8.66, 12.43, 9.53], [5.44, 11.56, 4.56], [0.14, 1.24, 0.52], [8.17, 5.63, 13.39], [12.52, 14.02, 3.12], [2.07, 14.13, 3.65], [9.33, 1.9, 9.51], [4.85, 5.19, 4.49], [3.52, 8.51, 2.56]]}}, "density": {"method": "The volume that VASP's r²SCAN+rVV10 gave after the learned potential's quench.", "known_error": "It was about 4% under the measured density in 32 chalcogenide glasses and films.", "g_per_cm3": 4.89}, "thermal_conductivity": {"method": "Calculated by the harmonic theory of Allen and Feldman, in r²SCAN+rVV10 without spin, by our plane-wave PAW DFT code. That relaxed the cell's atoms again at its volume, to 0.003 eV/Å, and found its force constants by perturbation theory, at 300 eV and Γ. They were interpolated to 4×4×4 wavevectors, with the long-ranged forces of the Born charges. A mode's diffusivity sums its couplings to the others by the heat flux, and we gave that sum's delta function a Gaussian's standard deviation of 0.39 meV, which is four spacings of the lower half of the modes. The modes have Bose–Einstein statistics, and the structure is frozen at every temperature. Anharmonicity, the long free paths of sound waves, any electrons' heat and a film's interfaces are left out.", "known_error": "It usually reads low, and it failed its check on changes. For about 35 chalcogenide glasses and films at room temperature, it gave a median of about 0.75 of the measured value, and 0.6 to 1.15 for eight in ten. Most bulk selenides read about 0.7, as did Ge₂Sb₂Te₅, the best-measured film, while one laboratory's films and two Te-rich glasses mostly read high. It followed the changes among bulk Ge–Ga–Se glasses, but among like tellurides it did worse than assuming none. Other temperatures are unchecked, and many such glasses soften or crystallise below 600 K.", "at_300_k_w_per_m_k": 0.18, "along_x_y_and_z_at_300_k_w_per_m_k": [0.165, 0.179, 0.196], "by_temperature_w_per_m_k": {"100 K": 0.162, "150 K": 0.172, "200 K": 0.177, "250 K": 0.179, "300 K": 0.18, "400 K": 0.181, "500 K": 0.182, "600 K": 0.182}}, "dielectric_response": {"method": "Perturbation theory in r²SCAN+rVV10 by our DFT code, on one shifted k-point, with the ions' part from the harmonic modes at Γ. One soft mode can dominate that part in a cell.", "known_error": "These weren't checked against measurements, and defect levels in a quenched cell's gap can inflate them. In 99 chalcogenide cells the electronic constant was a median 6% above that of a method in VASP, and the static one 9%. In this cell, the program warned that the k-points may be too few for this response.", "electronic_dielectric_constant": 13.0, "static_dielectric_constant": 21.3, "mean_born_charges_e": {"As": -0.19, "Ge": 1.92, "Se": -1.93, "Te": -1.36}}, "run_times": ["r²SCAN+rVV10 relaxation, perturbation theory with a field and Allen–Feldman sums in our DFT code (100 atoms): 1,078 s on 16 vCPUs (AMD EPYC)."]}